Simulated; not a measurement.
{"formula": "V2WMo", "space_group": "F-43m", "property": "optical response and colour of a metal", "method": {"name": "r²SCAN", "program": "dft", "known_error": "In our tests on 21 metals, its reflectance near 633 nm missed the measured one by 4 percentage points in the median, but by 19 to 28 in copper, TiN and AuAl₂, and in an earlier test by 38 in VN."}, "notes": ["The spectrum is that of independent particles, without local fields or spin–orbit coupling. The free electrons' damping isn't calculated, but taken as 0.1 eV. The transitions between bands are smeared by 0.1 eV, and their lifetimes, which would smooth peaks and dips, are left out.", "A reflectance is a flat surface's at normal incidence, and the colour is that of its mirror reflection in daylight. They and ε are means over polarisations. The film is free-standing and has that mean ε, and the sunlight is AM1.5G. The sphere is far smaller than the wavelength, and a value for a range is a mean over photon energy. The dip is the lowest clear local minimum from 390 to 750 nm, and its place is only rough.", "The lowest plasmon is taken as the first energy at which ε₁ rises through zero with an ε₂ under 2, or under 5 if that zero is sharp. The strongest peak of energy loss can lie far higher. Over 8 eV ε₁ often grazes zero, so the plasmon can be many eV wide, and another zero could have counted. Its energy hasn't been tested against measurement."], "caution": "The crystal's structure or ground state is in some doubt; see the notes after the results.", "structure": {"cell": {"a": 6.141}, "sites": [["V", "4a", 0, 0, 0], ["V", "4c", 0.25, 0.25, 0.25], ["W", "4b", 0.5, 0.5, 0.5], ["Mo", "4d", 0.75, 0.75, 0.75]], "relaxed_in": "r²SCAN", "starting_structure": "a calculated one from the Open Quantum Materials Database"}, "values": {"unscreened_plasma_energy_of_free_electrons_eV": 7.23, "lowest_plasmon_eV": 10.94, "interband_onset_eV": null, "reflectance_percent": {"450 nm": 55, "550 nm": 58, "633 nm": 59, "650 nm": 59}, "permittivity_at_633_nm": {"ε1": -0.07, "ε2": 28}, "dip_in_reflectance": {"wavelength_nm": 400, "reflectance_percent": 51}, "interband_ε2": {"0.5 eV": 50, "0.75 eV": 33, "1 eV": 28, "1.25 eV": 29, "1.5 eV": 29, "2 eV": 27, "3 eV": 19, "5 eV": 16}, "plasmonic_quality_−ε1/ε2_at_633_nm": 0.0, "colour_CIELAB": {"L*": 81, "a*": -1, "b*": 3, "C*": 3}, "sunlight_absorbed_by_an_opaque_piece_percent": 35, "daylight_through_a_10_nm_film_percent": 16, "absorption_of_a_small_sphere_in_water_um2_per_um3": {"400 to 700 nm": 11, "700 to 1350 nm": 4.4}, "mean_interband_ε2_from_800_to_2500_nm": 32}, "ground_state": {"method": "r²SCAN", "program": "dft", "energy_above_hull_meV_per_atom": 18, "magnetic_order": "none"}, "notes_on_the_results": {"notes": ["The mean ε₁ first rises through zero at 1.97 eV, but with an ε₂ of 27 that is too damped to count as a plasmon. The lowest zero that is sharp, or has little loss, is the plasmon at 10.94 eV.", "Up to 8 eV, the mean ε₂ of the transitions between bands has a local peak of 26 at 3.9 eV. It is already over 1 at 0.3 eV, the lowest energy that is looked at, so no onset is given. A clear window, in which it stays under 1 just above the plasmon, is looked for only where the plasmon lies under 5 eV.", "The absorption of a small sphere of it in water has no strong, clear peak between 0.5 and 5 eV, but rises to 26 μm² per μm³ by 5 eV. The sphere's plasmon needs ε₁ near −3.5 and a small ε₂.", "The remaining notes are on the crystal's structure and ground state.", "Another structure of this formula, one from the Materials Project in space group Fm-3m, lies 8 meV per atom below the crystal."]}, "run_times": {"this_property": ["r²SCAN single point with independent-particle optics (4 atoms, 1,024 k-points, 67 bands, k·p interpolation between the k-points): 45 s on 4 vCPUs (Intel Xeon)."]}}